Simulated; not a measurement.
{"formula": "Rb2Au2SeS", "space_group": "Amm2", "property": "relaxed structure and formation energy", "method": {"name": "r²SCAN+rVV10", "program": "our DFT code"}, "notes": ["A learned potential took the relaxation's first steps, and DFT finished it. No distortion of lower symmetry was looked for, except any that an order of spins or orbitals brings, so the crystal may be unstable against one.", "The values with spin–orbit coupling rest on a further run, with no atom moved. All the others leave it out. In our tests on six compounds, our DFT code and VASP differed by 0.01 eV per atom on average in the coupling's effect on the formation energy.", "The hull is built from a list of measured and predicted phases of these elements, in the same method. Most of those were relaxed by a learned potential and then loosely by DFT, which in a few left the potential's cell as it was.", "In our tests the cohesive energies of 22 transition metals missed by 0.4 eV per atom on average, and a compound carries its elements' errors in proportion.", "A label such as Rb1 counts that element's sites, in the structure's order.", "The formation energy is relative to bcc Rb, fcc Au, trigonal Se and orthorhombic S₈.", "Our list of phases has no other structure of this formula, so none was compared.", "The gap in r²SCAN+rVV10 is typically 20 to 30% too narrow, by our tests.", "With spin–orbit coupling a gap in r²SCAN+rVV10 is usually too narrow, so it needn't be nearer the real one than the gap without."], "structure": {"cell": {"a": 6.601, "b": 6.64, "c": 8.231}, "sites": [["Rb", "2a", 0, 0, 0], ["Rb", "2b", 0.5, 0, 0.2557], ["Au", "4c", 0.2567, 0, 0.6341], ["Se", "2a", 0, 0, 0.4219], ["S", "2b", 0.5, 0, 0.8374]], "relaxed_in": "r²SCAN+rVV10", "before_relaxation": {"source": "a calculated one from the Open Quantum Materials Database", "space_group": "Amm2", "cell": {"a": 7.082, "b": 6.829, "c": 8.322}, "sites": [["Rb", "2a", 0, 0, 0], ["Rb", "2b", 0.5, 0, 0.2562], ["Au", "4c", 0.2565, 0, 0.6321], ["Se", "2a", 0, 0, 0.4327], ["S", "2b", 0.5, 0, 0.8214]]}}, "values": {"formation_energy_eV_per_atom": -0.832, "energy_above_hull_meV_per_atom": 2, "cohesive_energy_eV_per_atom": 3.34, "band_gap_eV": 2.2, "gap_is_direct": false, "least_direct_gap_eV": 2.47, "density_g_per_cm3": 6.22, "volume_Å3_per_atom": 30.07, "magnetic_order": "none", "formation_energy_with_spin_orbit_eV_per_atom": -0.818, "band_gap_with_spin_orbit_eV": 2.07, "least_direct_gap_with_spin_orbit_eV": 2.34, "dimensions_of_bonding": 3, "is_polar": true, "nearest_neighbours_Å": {"Au–S": 2.32, "Au–Se": 2.43, "Rb–Se": 3.38, "Rb–S": 3.39}, "neighbours": {"Rb1": "3 Se (2 at 3.38 and 1 at 3.47 Å), 2 Au at 3.46 Å and 2 S at 3.56 Å", "Rb2": "3 S (2 at 3.39 and 1 at 3.44 Å), 2 Au at 3.50 Å and 2 Se at 3.57 Å", "Au": "1 S at 2.32 Å and 1 Se at 2.43 Å (S–Au–Se 180°)", "Se": "2 Au at 2.43 Å (88° apart) and 5 Rb (2 at 3.38, 1 at 3.47 and 2 at 3.57 Å) [distorted SeAu₂Rb₅ pentagonal bipyramid]", "S": "2 Au at 2.32 Å (88° apart) and 5 Rb (2 at 3.39, 1 at 3.44 and 2 at 3.56 Å) [distorted SAu₂Rb₅ pentagonal bipyramid]"}, "shortest_distances_of_other_pairs_Å": {"Au–Au": 3.21, "Rb–Rb": 3.91}, "lowest_mixture_of_other_formulas": [{"formula": "RbAuS", "space_group": "Cmcm", "share_of_atoms": 0.5, "formation_energy_eV_per_atom": -0.852, "structure_is_from": "the Materials Project"}, {"formula": "RbAuSe", "space_group": "Cmcm", "share_of_atoms": 0.5, "formation_energy_eV_per_atom": -0.816, "structure_is_from": "the Materials Project"}], "energy_above_that_mixture_meV_per_atom": 2}, "notes_on_the_results": {"notes": ["The relaxed crystal is itself among the listed phases, one from OQMD.", "No moments survive from a start with parallel spins.", "The band gap is indirect, from the zone-boundary point k = (0, 0, 1) to a point near k = (0, 0, 0.14). The least direct gap lies at a point near k = (0, 0, 0.14). Here k is in the reciprocal axes of the conventional cell."], "on_the_method": {"known_error": "On compounds with a large volume per atom in our tests, it missed measured formation enthalpies by 0.06 eV per atom and volumes by 1.7% on average. Its competing phases and elements may have used any of our builds. Put on one zero, their energies agreed within 0.13 meV per atom in nine of ten, but about one magnetic run in fifty ended in another state."}}, "run_times": {"relaxation_and_ground_state": ["The learned potential PET-MAD, first guess at the structure, which DFT may not use (6 atoms): 9 s on 4 vCPUs (AMD EPYC).", "Our DFT code, r²SCAN+rVV10 single point, 3 runs (6 atoms): from 8 s (36 k-points) to 19 s (192 k-points) on 4 vCPUs (Intel Xeon), summing to 42 s.", "Our DFT code, r²SCAN+rVV10 relaxation (6 atoms, 60 k-points, 6 steps): 22 s on 4 vCPUs (Intel Xeon).", "Our DFT code, r²SCAN+rVV10 single point with band energies, 5 runs (6 atoms, 60 k-points): from 12 s (bands at 10 k-points) to 24 s (bands at 76 k-points) on 4 vCPUs (Intel Xeon), summing to 75 s.", "Our DFT code, r²SCAN+rVV10+SOC single point with band energies (6 atoms, 36 k-points, bands at 13 k-points): 22 s on 4 vCPUs (Intel Xeon).", "Our DFT code, r²SCAN+rVV10+SOC single point with band energies (6 atoms, 36 k-points, with a search for the band edges over many further k-points): 7 s on 16 vCPUs (Intel Xeon).", "Together these used 13 vCPU-minutes."]}}